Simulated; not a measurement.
{"formula": "WMo3Te4S4", "space_group": "P-6m2", "property": "lattice thermal conductivity", "of": {"temperature_K": 300}, "method": {"name": "the phonons' Boltzmann equation with three-phonon, four-phonon and isotope scattering but none by electrons, and wave-like tunnelling between branches, on forces from r²SCAN+rVV10", "program": "The DFT code, phono3py 4.13 and FourPhonon 1.3, with our own scripts for the force constants", "known_error": "In our test of r²SCAN+rVV10 near 300 K on 14 crystals of layers or chains, and none of molecules, it was typically a factor of 1.4 from the measured value, and mostly too high. None of those was a metal or a magnet, or held hydrogen."}, "notes": ["W and Mo are ordered here on sites with like surroundings, over which a real sample may mix them at random. The conductivity is the ordered model's. Scattering by disorder is left out, so the disordered alloy's may be several times lower, above all where it mixes unlike masses.", "The conductivity is a mean over directions, for the perfect lattice as it is at 0 K, whether or not that survives to this temperature.", "The force constants were fitted to the forces in 90 randomly displaced supercells, without the long-range forces of Born charges, which need a gap.", "Across weak bonds the value is the least sure: in three layered crystals, other random supercells moved it by 11 to 24%, and the ratio of the best direction to the worst by up to 37%.", "The strongest bonds set the cubic forces' share, which says little of a loosely held atom.", "The carriers' medians are weighted by the heat that each mode carries, and that of the free path needn't be the product of the other two. These medians follow whichever modes still carry the heat, so more scattering can raise them.", "The carriers' speed along a direction is only its part that way, and the figures that name no direction are of the mean.", "Branches are counted from the lowest at each wavevector.", "The phonons' mesh has 675 wavevectors, and a listed mode's share of the heat is that of all its equivalent wavevectors together. The modes nearest Γ also stand for the longer waves that the mesh misses, so their shares, and those of the lowest frequencies, depend on the mesh.", "The grains' walls are taken to scatter every phonon. The values by axis within one grain include tunnelling.", "An element's sites are numbered in the order in which the structure lists them.", "The heat capacity and the diffusivity too are the vibrations' alone.", "The supercells' electrons are smeared by 0.2 eV, which weakens any anomaly that comes from the Fermi surface.", "Wavevectors q are in the reciprocal axes of the conventional cell.", "The values leave out spin–orbit coupling."], "caution": "Some of these results are doubtful; see the notes after them.", "values": {"conductivity_W_per_m_K": 35, "conductivity_by_axis_W_per_m_K": {"a": 52, "b": 52, "c": 0.94}, "isotopically_pure_conductivity_W_per_m_K": 41, "conductivity_in_100_nm_grains_W_per_m_K": 15, "conductivity_by_axis_within_one_100_nm_grain_W_per_m_K": {"a": 22, "b": 22, "c": 0.27}, "frequency_below_which_heat_is_carried_in_100_nm_grains_cm-1": {"50%": 93, "90%": 145}, "percent_of_heat_by_the_lowest_three_branches_in_100_nm_grains": 18, "lattice_thermal_diffusivity_mm2_per_s": 20, "isochoric_heat_capacity_MJ_per_m3_K": 1.74, "heat_carriers": {"median_free_path_nm": 170, "median_speed_km_per_s": 2.7, "median_lifetime_ps": 45, "percent_of_heat_capacity_that_carries_half_the_heat": 4.2}, "heat_carriers_along_the_best_direction": {"median_speed_km_per_s": 2.3, "median_lifetime_ps": 45, "percent_of_heat_capacity_that_carries_half_the_heat": 2.6}, "heat_carriers_along_the_worst_direction": {"median_speed_km_per_s": 1.5, "median_lifetime_ps": 100, "percent_of_heat_capacity_that_carries_half_the_heat": 0.04}, "frequency_below_which_heat_is_carried_cm-1": {"50%": 82, "90%": 133}, "percent_of_heat_by_frequency_cm-1": {"0 to 40": 17, "40 to 60": 14, "60 to 80": 19, "80 to 100": 17, "100 to 120": 17, "120 to 140": 10, "140 to 160": 4, "over 160": 3}, "percent_of_heat_by_branch": {"1": 6, "2": 5, "3": 7, "4": 5, "5": 7, "6": 8, "7 to 36": 62}, "modes_that_carry_the_most_heat": [{"branch": 8, "at": "q = (1/15, 0, 1/3)", "equivalent_wavevectors": 12, "frequency_cm-1": 37, "speed_km_per_s": 3.8, "lifetime_ps": 110, "percent_of_heat": 2.7}, {"branch": 8, "at": "q = (1/15, 0, 0)", "equivalent_wavevectors": 6, "frequency_cm-1": 37, "speed_km_per_s": 4.5, "lifetime_ps": 120, "percent_of_heat": 2.4}, {"branch": 11, "at": "q = (2/15, 1/15, 1/3)", "equivalent_wavevectors": 24, "frequency_cm-1": 93, "speed_km_per_s": 3.6, "lifetime_ps": 68, "percent_of_heat": 2.2}, {"branch": 11, "at": "q = (1/5, 1/15, 1/3)", "equivalent_wavevectors": 24, "frequency_cm-1": 117, "speed_km_per_s": 2.7, "lifetime_ps": 63, "percent_of_heat": 1.4}, {"branch": 12, "at": "q = (2/15, 1/15, 1/3)", "equivalent_wavevectors": 24, "frequency_cm-1": 113, "speed_km_per_s": 4.5, "lifetime_ps": 27, "percent_of_heat": 1.3}, {"branch": 3, "at": "q = (1/15, 0, 1/3)", "equivalent_wavevectors": 12, "frequency_cm-1": 24, "speed_km_per_s": 2.8, "lifetime_ps": 100, "percent_of_heat": 1.2}, {"branch": 11, "at": "q = (1/15, 1/15, 1/3)", "equivalent_wavevectors": 12, "frequency_cm-1": 66, "speed_km_per_s": 4.0, "lifetime_ps": 50, "percent_of_heat": 1.2}, {"branch": 10, "at": "q = (1/15, 0, 1/3)", "equivalent_wavevectors": 12, "frequency_cm-1": 42, "speed_km_per_s": 3.4, "lifetime_ps": 72, "percent_of_heat": 1.2}], "heat_capacity_weighted_anharmonic_linewidth_percent_of_frequency": 0.35, "cubic_forces_at_classical_thermal_displacements_percent_of_harmonic": 13, "four_phonon_percent_of_heat_carrying_phonons_scattering": 4, "tunnelling_percent_of_conductivity": 0}, "structure": {"cell": {"a": 3.338, "c": 26.747}, "sites": [["W", "1a", 0, 0, 0], ["Mo", "1b", 0, 0, 0.5], ["Mo", "2h", "1/3", "2/3", 0.2507], ["Te", "2g", 0, 0, 0.1806], ["Te", "2g", 0, 0, 0.3208], ["S", "2h", "1/3", "2/3", 0.0564], ["S", "2h", "1/3", "2/3", 0.4437]], "relaxed_in": "r²SCAN+rVV10", "starting_structure": "a calculated one from the Alexandria database"}, "ground_state": {"method": "r²SCAN+rVV10", "program": "dft", "energy_above_hull_meV_per_atom": 87, "magnetic_order": "none"}, "notes_on_the_results": {"notes": ["In r²SCAN+rVV10 the crystal has no gap, or one of under 0.1 eV. Heat that electrons carry, which is most of a good metal's, is left out, and so is their scattering of phonons. In our test, InAs, InSb and black phosphorus, whose calculated gaps are under 0.1 eV, came within 13% of their measured conductivities. Cu, TiC and θ-TaN came within 15% of the lattice's part in published calculations that have that scattering, but W was 4 times as high. Al was about 2 to 3.5 times as high as published even without it. TiN, HfN, TaC and NbC, which were checked for their high values, were 4 to 9 times as high as published lattice parts.", "The conductivity would be 6% higher without four-phonon scattering, and 22% lower in the relaxation-time approximation.", "Our own correction for the longest sound waves, which phono3py's mesh samples poorly, gives 4% of the conductivity.", "By the fitted force constants, the lowest optical mode at Γ is 16 cm⁻¹, moving the atoms mostly perpendicular to c, with 73% of its kinetic energy on Te (36% on Te1 and 36% on Te2) and 27% on Mo (27% on Mo2); and the lowest mode of the waves that double the cell, at A, is 9 cm⁻¹, moving the atoms mostly perpendicular to c, with 45% of its kinetic energy on Te (23% on Te1 and 22% on Te2), 28% on W and 17% on Mo (17% on Mo2). Under 40 cm⁻¹ the fit can be off by tens of cm⁻¹, and can hide a weak instability. A mode can be low because its atoms are heavy, so these shares needn't show which atom is held most loosely.", "In its harmonic spectrum, by frozen waves, a mode at Γ or on the zone's boundary is too soft, beside the calculation's noise, to be sure of its frequency or that it's real.", "The remaining notes are on the crystal's structure and ground state.", "The ground state's bands, in r²SCAN+rVV10, touch or overlap only slightly, and that functional can close a real gap.", "Spin–orbit coupling takes the ground state's density of states at the Fermi level from 0.10 to 0.12 per eV per atom."]}, "run_times": {"this_property": ["Drawing of randomly displaced supercells: 1 s on 4 vCPUs (AMD EPYC).", "r²SCAN+rVV10 single point, 94 runs: from 11 s (36 atoms, 24 k-points) to 86 s (60 atoms, 48 k-points) on 16 vCPUs, summing to 47 min.", "phono3py and FourPhonon, phonon Boltzmann transport with three-phonon scattering and randomly sampled four-phonon processes, after a fit of force constants to given forces (12 atoms, 675 three-phonon q-points): 3.5 min on 16 vCPUs (Intel Xeon).", "Together these used 13 vCPU-hours."]}}